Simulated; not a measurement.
{"formula": "Cs2Rb3NpO6", "space_group": "C2/m", "property": "orbital make-up of the electronic states", "method": {"name": "r²SCAN, with Löwdin's projections of the states", "program": "our DFT code", "known_error": "In our tests on 61 crystals, our DFT code and VASP agreed within 0.05 eV on a centre and 1 point on a share nine times in ten, but another choice of orbitals often changes a share by 10 to 60% of itself, and typically moves a centre by 0.1 eV, or by 0.3 for an early metal's d and 0.7 for a metal's p."}, "notes": ["Our DFT code projects the states on free atoms' orbitals, made orthogonal by Löwdin's method, and our own script averages over energy, so counts and shares are approximate.", "A shell's centre is the mean energy of the middle 80% of its filled states, over all its element's atoms, and its marks are the means around their 10% and 90% points. Its count includes its share of the bonds, so a formally empty shell has one too.", "What a shell has below the lowest energy that is counted, as in the 2s bands of N, O and F, is left out, so its count can be short.", "Energies are from the valence-band top, and states are counted down to −12 eV, or −17 for Cs 5p and Rb 4p. A shell may have gaps between its marks, so its centre is a mean and needn't be a level. Weight in a distant band can pull a mark far out, and the centre too.", "In reality the 5f states of Np are much changed by spin–orbit coupling and by correlation, which are left out, so their figures are only a rough guide.", "The shares of the highest filled and the lowest empty state are means over any states that are degenerate with them. Those within 0.3 eV can differ, since a flatter band nearby can outweigh that state.", "The rest of the states lies in shells that aren't named, such as most elements' outer s, or in no orbital, as between the atoms. Most metals' empty p shells aren't projected on, so their neighbours' counts and shares take in part of that weight.", "The empty d shell of Cs isn't projected on, so the other atoms' shares take in part of that weight.", "The d shell of Np is wide enough to take in part of the neighbours' states, so its weight in the filled states can be too high.", "These states are calculated without spin–orbit coupling, which would split Cs 5p and Rb 4p.", "The remaining notes are on the crystal's structure and ground state.", "Where empty 5f levels set the gap, that in r²SCAN can be far narrower than a hybrid functional's, and we haven't tested it against measurement.", "With spin–orbit coupling a gap in r²SCAN is usually too narrow, so it needn't be nearer the real one than the gap without."], "structure": {"cell": {"a": 7.081, "b": 12.206, "c": 6.617, "beta": 111.56}, "sites": [["Cs", "4g", 0, 0.1672, 0], ["Rb", "2c", 0, 0, 0.5], ["Rb", "4h", 0, 0.3399, 0.5], ["Np", "2b", 0, 0.5, 0], ["O", "4i", 0.3292, 0, 0.188], ["O", "8j", 0.1814, 0.3828, 0.1957]], "relaxed_in": "r²SCAN", "starting_structure": "a calculated one from the Alexandria database"}, "values": {"filled_shells": {"Cs 5p": {"electrons_per_atom": 5.9, "centre_eV": -7.45, "lower_mark_eV": -7.7, "upper_mark_eV": -6.6}, "Rb 4p": {"electrons_per_atom": 5.9, "centre_eV": -10.31, "lower_mark_eV": -10.6, "upper_mark_eV": -10.1}, "Np 6d": {"electrons_per_atom": 1.8, "centre_eV": -2.53, "lower_mark_eV": -4.3, "upper_mark_eV": -2.2}, "Np 5f": {"electrons_per_atom": 3.5, "centre_eV": -1.61, "lower_mark_eV": -2.0, "upper_mark_eV": -0.6}, "O 2p": {"electrons_per_atom": 4.8, "centre_eV": -1.44, "lower_mark_eV": -2.7, "upper_mark_eV": -0.2}}, "shares_within_0.3_eV_of_the_valence_band_top_percent": {"O 2p": 84, "Np 5f": 6, "the rest": 10}, "shares_within_0.3_eV_of_the_conduction_band_bottom_percent": {"Np 5f": 100}, "shares_of_the_highest_filled_state_percent": {"O 2p": 84, "Np 5f": 5, "the rest": 11}, "shares_of_the_lowest_empty_state_percent": {"Np 5f": 99, "the rest": 1}}, "ground_state": {"method": "r²SCAN", "program": "our DFT code", "energy_above_hull_meV_per_atom": 13, "magnetic_order": "none"}, "notes_on_the_results": {"notes": ["The highest energy at which Cs 5p holds most of the states is −7.01 eV, and the next band begins 4.15 eV above that. The highest energy at which Rb 4p holds most of the states is −10.01 eV, and the next band begins 2.25 eV above that."]}, "run_times": {"this_property": ["Our DFT code, r²SCAN single point with density of states (12 atoms, 100 k-points, 900-point k-mesh for the density of states): 42 s on 16 vCPUs (Intel Xeon)."]}}